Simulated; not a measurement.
{"material": "amorphous Sc₀.₆Ti₀.₄O₁.₇ on Ge", "family": "amorphous insulators on silicon, germanium and other cubic channels", "design": {"channel": "Ge", "host": "Sc", "guest": "Ti", "share": 0.4, "nitrogen": 0}, "what": "one periodic stack of amorphous Sc₀.₆Ti₀.₄O₁.₇ and Ge(001), with two interfaces", "formula": "Sc28Ti19Ge88O96", "method": "A stack is periodic, with two abrupt interfaces on Ge(001), and has no native oxide, interlayer, hydrogen or fixed charge. The insulator has just enough extra anions to take the electrons of the faces' cut bonds. The insulator was melted and quenched between the faces by the learned potential PET-MAD, with every mass set to 25 u, under restraints that keep the channel whole, its back bonds free of anions, the anions apart and the film unpolarised. Then r²SCAN relaxed it for up to about eight steps at one k-point, with the channel's inner planes held, and lined up the two sides by the potentials at their atoms. The insulator's edges are medians over 6 cells of the glass alone, which PET-MAD quenched and r²SCAN relaxed. They are from PBE0 with 1/ε∞ of exact exchange, in one snapshot of PET-MAD's zero-point and 300 K vibrations. The channel's edges are HSE06's at r²SCAN's lattice, with the valence edge raised as spin–orbit coupling raises r²SCAN's. The code is our DFT code, but for the channel's lattice and spin–orbit shift and the glass's ε∞, which are VASP's.", "check_against_measurements": {"summary": "This method failed its check, against internal photoemission from one group on 12 channels and photoemission from seven groups on silicon. Between channels, a change in the insulator's conduction edge over the channel's valence edge was 0.68 eV off (root mean square), where 0.5 was allowed and predicting no change gives 0.70. A change of insulator was 0.69 eV off for electrons, against 0.64, and 0.87 for holes, against 0.92. Without silica, both were about twice as far off as predicting no change. Against internal photoemission, the conduction edges of insulators other than silica lay 0.5 eV too low on silicon, on average, and 0.5 eV too high on germanium. Barriers for holes were 0.7 eV too high on average, and Al₂O₃'s and HfO₂'s on silicon 0.9 to 2.3 eV too high. Nine of the alloy channels weren't compared, SiGe among them. The channel's gap, which the barrier for electrons subtracts, is unchecked, as are the density, the permittivity and the bonds.", "properties": {}}, "caveats": ["The potential feels no long-range field, and it sets where the ions near the interface end up, and so the interface's dipole. Melting eight pairs again in r²SCAN moved their mean barriers by up to 0.7 eV, and the standard errors leave that out.", "A stack has a gap if r²SCAN gives it over 0.3 eV at its one k-point. The others are averaged in, and the mean is unsound if they are the majority.", "By our own rule, a cell is partly crystallised if its cations' strongest Bragg peak is over half a perfect crystal's. Glassy ones have 0.15 to 0.4 of it, and some lie between.", "The hybrid's gaps of these glasses can miss those of real films by about 2 eV either way. Silica's is 9.9 eV against a measured 8.9 (Afanas'ev and Stesmans, 2000)."], "this_stack": {"electron_barrier_ev": 1.741, "hole_barrier_ev": 2.873, "r2scan_gap_at_one_k_point_ev": 0.074}, "mean_of_all_stacks": {"electron_barrier_ev": 1.758, "hole_barrier_ev": 2.856, "percent_with_a_gap": 90.0}, "partly_crystallised": false, "strongest_bragg_peak_of_the_cations": 0.233, "mean_atom_of_the_channel_faces": {"bonds_to_insulator_anions": 2.0, "bonds_to_insulator_cations": 0.062, "bonds_along_the_face": 0.125, "share_with_under_four_bonds": 0.0}, "largest_force_left_ev_angstrom": 0.189, "quench_ps": 13.8, "structure_from_learned_potential": {"lattice_angstrom": [[11.361, 0.0, 0.0], [0.0, 11.361, 0.0], [0.0, 0.0, 31.63]], "sites_fractional": [["Ge", 0.9647, 0.9782, 0.4515], ["Ge", 0.2643, 0.2631, 0.4517], ["Ge", 0.0347, 0.5118, 0.4578], ["Ge", 0.2397, 0.724, 0.4512], ["Ge", 0.5326, 0.0418, 0.4577], ["Ge", 0.7378, 0.2551, 0.4487], ["Ge", 0.478, 0.4721, 0.4501], ["Ge", 0.7891, 0.7414, 0.4597], ["Ge", 0.1272, 0.3733, 0.4067], ["Ge", 0.3799, 0.1231, 0.4076], ["Ge", 0.1236, 0.8734, 0.4099], ["Ge", 0.3756, 0.6197, 0.4051], ["Ge", 0.6206, 0.3779, 0.4013], ["Ge", 0.8668, 0.1224, 0.4054], ["Ge", 0.6346, 0.8719, 0.4156], ["Ge", 0.8897, 0.6175, 0.4073], ["Ge", 0.9981, 0.249, 0.3619], ["Ge", 0.2497, 0.9984, 0.363], ["Ge", 0.0036, 0.7512, 0.3611], ["Ge", 0.2495, 0.4982, 0.3598], ["Ge", 0.4975, 0.2477, 0.3591], ["Ge", 0.7439, 0.9947, 0.3614], ["Ge", 0.5044, 0.754, 0.3642], ["Ge", 0.7536, 0.5029, 0.3608], ["Ge", 0.125, 0.125, 0.3143], ["Ge", 0.375, 0.375, 0.3143], ["Ge", 0.125, 0.625, 0.3143], ["Ge", 0.375, 0.875, 0.3143], ["Ge", 0.625, 0.125, 0.3143], ["Ge", 0.875, 0.375, 0.3143], ["Ge", 0.625, 0.625, 0.3143], ["Ge", 0.875, 0.875, 0.3143], ["Ge", 0.0, 0.0, 0.2694], ["Ge", 0.25, 0.25, 0.2694], ["Ge", 0.0, 0.5, 0.2694], ["Ge", 0.25, 0.75, 0.2694], ["Ge", 0.5, 0.0, 0.2694], ["Ge", 0.75, 0.25, 0.2694], ["Ge", 0.5, 0.5, 0.2694], ["Ge", 0.75, 0.75, 0.2694], ["Ge", 0.125, 0.375, 0.2245], ["Ge", 0.375, 0.125, 0.2245], ["Ge", 0.125, 0.875, 0.2245], ["Ge", 0.375, 0.625, 0.2245], ["Ge", 0.625, 0.375, 0.2245], ["Ge", 0.875, 0.125, 0.2245], ["Ge", 0.625, 0.875, 0.2245], ["Ge", 0.875, 0.625, 0.2245], ["Ge", 0.0, 0.25, 0.1796], ["Ge", 0.25, 0.0, 0.1796], ["Ge", 0.0, 0.75, 0.1796], ["Ge", 0.25, 0.5, 0.1796], ["Ge", 0.5, 0.25, 0.1796], ["Ge", 0.75, 0.0, 0.1796], ["Ge", 0.5, 0.75, 0.1796], ["Ge", 0.75, 0.5, 0.1796], ["Ge", 0.125, 0.125, 0.1347], ["Ge", 0.375, 0.375, 0.1347], ["Ge", 0.125, 0.625, 0.1347], ["Ge", 0.375, 0.875, 0.1347], ["Ge", 0.625, 0.125, 0.1347], ["Ge", 0.875, 0.375, 0.1347], ["Ge", 0.625, 0.625, 0.1347], ["Ge", 0.875, 0.875, 0.1347], ["Ge", 0.0067, 0.9963, 0.0919], ["Ge", 0.253, 0.2469, 0.0919], ["Ge", 0.9966, 0.4994, 0.0888], ["Ge", 0.2489, 0.7532, 0.0886], ["Ge", 0.5002, 0.9973, 0.0851], ["Ge", 0.7524, 0.2503, 0.0872], ["Ge", 0.5026, 0.5019, 0.0897], ["Ge", 0.7432, 0.749, 0.0881], ["Ge", 0.1231, 0.3637, 0.0479], ["Ge", 0.35, 0.108, 0.0438], ["Ge", 0.119, 0.8722, 0.0429], ["Ge", 0.3764, 0.628, 0.0461], ["Ge", 0.6278, 0.3844, 0.0424], ["Ge", 0.8779, 0.1091, 0.0472], ["Ge", 0.6223, 0.8679, 0.0348], ["Ge", 0.8462, 0.599, 0.045], ["Ge", 0.0179, 0.2186, 0.0025], ["Ge", 0.2105, 0.9933, 0.9821], ["Ge", 0.9539, 0.7566, 0.0111], ["Ge", 0.2601, 0.4845, 0.0064], ["Ge", 0.4727, 0.2578, 0.0098], ["Ge", 0.8191, 0.9368, 0.0045], ["Ge", 0.4882, 0.7268, 0.9887], ["Ge", 0.682, 0.4994, 0.9746], ["O", 0.5215, 0.1158, 0.8796], ["O", 0.8666, 0.1824, 0.8129], ["O", 0.8321, 0.3728, 0.6505], ["O", 0.467, 0.3207, 0.9008], ["O", 0.1818, 0.9704, 0.5151], ["O", 0.7527, 0.2126, 0.8972], ["O", 0.6603, 0.3781, 0.7905], ["O", 0.6694, 0.3779, 0.9392], ["O", 0.5535, 0.1841, 0.9694], ["O", 0.4846, 0.2385, 0.5592], ["O", 0.6209, 0.6312, 0.8621], ["Ti", 0.3762, 0.2309, 0.5971], ["Ti", 0.3352, 0.9793, 0.6276], ["O", 0.5994, 0.0806, 0.7861], ["O", 0.9362, 0.5264, 0.5856], ["Ti", 0.1131, 0.1046, 0.5259], ["O", 0.1597, 0.2802, 0.738], ["Sc", 0.8557, 0.3646, 0.9215], ["O", 0.1342, 0.2036, 0.8291], ["Ti", 0.7238, 0.6411, 0.7024], ["O", 0.883, 0.9843, 0.9573], ["O", 0.3127, 0.7848, 0.8692], ["O", 0.0367, 0.6442, 0.7532], ["O", 0.9311, 0.3114, 0.9726], ["O", 0.2218, 0.3127, 0.8959], ["Ti", 0.5928, 0.2325, 0.9169], ["O", 0.376, 0.5653, 0.8883], ["Sc", 0.4648, 0.7315, 0.7066], ["O", 0.3546, 0.1638, 0.7954], ["O", 0.4703, 0.9968, 0.5047], ["O", 0.8315, 0.7834, 0.73], ["O", 0.5795, 0.0263, 0.7058], ["Sc", 0.3619, 0.9263, 0.9069], ["Sc", 0.3504, 0.8084, 0.7956], ["O", 0.6839, 0.8213, 0.8046], ["O", 0.3692, 0.3754, 0.8248], ["O", 0.3902, 0.614, 0.6545], ["O", 0.0696, 0.3937, 0.6273], ["O", 0.571, 0.6066, 0.9657], ["O", 0.1408, 0.6187, 0.4743], ["Ti", 0.8657, 0.1282, 0.8671], ["Sc", 0.3346, 0.3192, 0.7604], ["O", 0.0066, 0.4115, 0.7991], ["O", 0.2583, 0.4981, 0.7712], ["O", 0.6914, 0.4173, 0.5708], ["O", 0.759, 0.0013, 0.8538], ["O", 0.4647, 0.4192, 0.7365], ["O", 0.3249, 0.7675, 0.4938], ["O", 0.4958, 0.8608, 0.7501], ["Sc", 0.0526, 0.7302, 0.8176], ["O", 0.6627, 0.2705, 0.7179], ["Sc", 0.0246, 0.2284, 0.7818], ["Sc", 0.1174, 0.4582, 0.5707], ["O", 0.1824, 0.9791, 0.6517], ["O", 0.6362, 0.7703, 0.688], ["O", 0.0285, 0.882, 0.7121], ["Sc", 0.1967, 0.5801, 0.7209], ["O", 0.8814, 0.6289, 0.6709], ["O", 0.1966, 0.2254, 0.5005], ["Sc", 0.6992, 0.6329, 0.8057], ["O", 0.269, 0.065, 0.8742], ["Ti", 0.5462, 0.16, 0.6816], ["Sc", 0.719, 0.2155, 0.7768], ["Ti", 0.3356, 0.4662, 0.6339], ["O", 0.9879, 0.7308, 0.9573], ["O", 0.7679, 0.3435, 0.4945], ["Ti", 0.3239, 0.5273, 0.8237], ["Sc", 0.2692, 0.7211, 0.6286], ["Sc", 0.0798, 0.3954, 0.859], ["O", 0.6193, 0.1723, 0.4757], ["O", 0.9846, 0.0811, 0.493], ["O", 0.6035, 0.6176, 0.7471], ["O", 0.8141, 0.0419, 0.7352], ["O", 0.5253, 0.8554, 0.8826], ["Sc", 0.3707, 0.2148, 0.8585], ["Sc", 0.8227, 0.2202, 0.6837], ["Ti", 0.937, 0.4574, 0.7505], ["Sc", 0.2193, 0.6767, 0.9044], ["O", 0.2775, 0.092, 0.5861], ["O", 0.3343, 0.8554, 0.5894], ["Sc", 0.213, 0.8717, 0.7095], ["O", 0.9384, 0.8783, 0.805], ["O", 0.9949, 0.0299, 0.8797], ["Ti", 0.9433, 0.9609, 0.7536], ["Sc", 0.3373, 0.9081, 0.5272], ["O", 0.803, 0.5427, 0.7511], ["Sc", 0.3378, 0.4209, 0.9221], ["O", 0.5498, 0.4845, 0.4985], ["O", 0.1348, 0.7098, 0.6761], ["O", 0.1696, 0.9043, 0.9365], ["O", 0.3731, 0.3749, 0.9857], ["O", 0.8111, 0.5457, 0.9487], ["O", 0.8768, 0.866, 0.4757], ["Sc", 0.9005, 0.6452, 0.9045], ["Ti", 0.6142, 0.4343, 0.739], ["O", 0.1761, 0.8476, 0.8011], ["Ti", 0.8128, 0.8447, 0.8412], ["O", 0.2797, 0.3649, 0.5867], ["O", 0.4007, 0.7586, 0.944], ["O", 0.003, 0.4603, 0.5104], ["O", 0.2239, 0.2247, 0.651], ["Sc", 0.2184, 0.0382, 0.8072], ["O", 0.3738, 0.3638, 0.4691], ["O", 0.8362, 0.8132, 0.8967], ["O", 0.8878, 0.3022, 0.7391], ["O", 0.3016, 0.7227, 0.7371], ["O", 0.2933, 0.9862, 0.7467], ["O", 0.2254, 0.5399, 0.9552], ["Ti", 0.9729, 0.725, 0.7076], ["Sc", 0.8278, 0.4933, 0.5313], ["Ti", 0.9394, 0.4848, 0.6409], ["O", 0.253, 0.438, 0.682], ["O", 0.2234, 0.5752, 0.5989], ["O", 0.1777, 0.5574, 0.8498], ["O", 0.3561, 0.0103, 0.9644], ["O", 0.411, 0.9639, 0.8154], ["O", 0.0594, 0.0588, 0.7673], ["O", 0.8596, 0.675, 0.8324], ["Sc", 0.6707, 0.8956, 0.7383], ["O", 0.6588, 0.5082, 0.6786], ["Sc", 0.5987, 0.3352, 0.5246], ["O", 0.3594, 0.8526, 0.6695], ["Ti", 0.4826, 0.6964, 0.8756], ["O", 0.1195, 0.1299, 0.9682], ["Ti", 0.1247, 0.3169, 0.6837], ["Sc", 0.652, 0.3787, 0.6299], ["Ti", 0.4465, 0.0476, 0.7587], ["Ti", 0.1156, 0.1194, 0.6305], ["O", 0.0587, 0.7383, 0.8808], ["O", 0.6754, 0.2042, 0.6444], ["Sc", 0.1227, 0.1521, 0.8958], ["O", 0.4438, 0.1025, 0.6377], ["O", 0.789, 0.6427, 0.5028], ["O", 0.047, 0.1328, 0.5797], ["O", 0.4289, 0.6561, 0.8164], ["Sc", 0.9928, 0.8881, 0.9202], ["O", 0.962, 0.4843, 0.8903], ["O", 0.0317, 0.465, 0.7012], ["O", 0.4305, 0.1872, 0.7227], ["O", 0.4621, 0.357, 0.6356], ["O", 0.9751, 0.2566, 0.8873], ["Sc", 0.5787, 0.9836, 0.842], ["O", 0.0077, 0.1859, 0.6692]]}, "structure_after_r2scan": {"lattice_angstrom": [[11.361, 0.0, 0.0], [0.0, 11.361, 0.0], [0.0, 0.0, 31.63]], "sites_fractional": [["Ge", 0.9696, 0.9835, 0.4487], ["Ge", 0.2693, 0.27, 0.448], ["Ge", 0.0299, 0.5162, 0.4534], ["Ge", 0.2375, 0.7233, 0.4475], ["Ge", 0.5375, 0.0435, 0.4544], ["Ge", 0.7382, 0.2584, 0.4456], ["Ge", 0.4804, 0.4805, 0.4444], ["Ge", 0.7877, 0.7532, 0.4555], ["Ge", 0.1264, 0.3751, 0.4047], ["Ge", 0.3805, 0.1232, 0.4065], ["Ge", 0.1249, 0.8759, 0.4082], ["Ge", 0.3743, 0.624, 0.4011], ["Ge", 0.6222, 0.38, 0.398], ["Ge", 0.8694, 0.1259, 0.4035], ["Ge", 0.6345, 0.8764, 0.4128], ["Ge", 0.8861, 0.6226, 0.4052], ["Ge", 0.9995, 0.2503, 0.3604], ["Ge", 0.2512, 0.9994, 0.3618], ["Ge", 0.0044, 0.7526, 0.3603], ["Ge", 0.2488, 0.4982, 0.3585], ["Ge", 0.4973, 0.2476, 0.3585], ["Ge", 0.746, 0.9969, 0.3604], ["Ge", 0.5058, 0.7564, 0.3622], ["Ge", 0.7551, 0.5049, 0.359], ["Ge", 0.125, 0.125, 0.3143], ["Ge", 0.375, 0.375, 0.3143], ["Ge", 0.125, 0.625, 0.3143], ["Ge", 0.375, 0.875, 0.3143], ["Ge", 0.625, 0.125, 0.3143], ["Ge", 0.875, 0.375, 0.3143], ["Ge", 0.625, 0.625, 0.3143], ["Ge", 0.875, 0.875, 0.3143], ["Ge", 0.0, 0.0, 0.2694], ["Ge", 0.25, 0.25, 0.2694], ["Ge", 0.0, 0.5, 0.2694], ["Ge", 0.25, 0.75, 0.2694], ["Ge", 0.5, 0.0, 0.2694], ["Ge", 0.75, 0.25, 0.2694], ["Ge", 0.5, 0.5, 0.2694], ["Ge", 0.75, 0.75, 0.2694], ["Ge", 0.125, 0.375, 0.2245], ["Ge", 0.375, 0.125, 0.2245], ["Ge", 0.125, 0.875, 0.2245], ["Ge", 0.375, 0.625, 0.2245], ["Ge", 0.625, 0.375, 0.2245], ["Ge", 0.875, 0.125, 0.2245], ["Ge", 0.625, 0.875, 0.2245], ["Ge", 0.875, 0.625, 0.2245], ["Ge", 0.0, 0.25, 0.1796], ["Ge", 0.25, 0.0, 0.1796], ["Ge", 0.0, 0.75, 0.1796], ["Ge", 0.25, 0.5, 0.1796], ["Ge", 0.5, 0.25, 0.1796], ["Ge", 0.75, 0.0, 0.1796], ["Ge", 0.5, 0.75, 0.1796], ["Ge", 0.75, 0.5, 0.1796], ["Ge", 0.125, 0.125, 0.1347], ["Ge", 0.375, 0.375, 0.1347], ["Ge", 0.125, 0.625, 0.1347], ["Ge", 0.375, 0.875, 0.1347], ["Ge", 0.625, 0.125, 0.1347], ["Ge", 0.875, 0.375, 0.1347], ["Ge", 0.625, 0.625, 0.1347], ["Ge", 0.875, 0.875, 0.1347], ["Ge", 0.006, 0.9968, 0.0913], ["Ge", 0.2516, 0.2489, 0.0921], ["Ge", 0.9937, 0.5044, 0.0897], ["Ge", 0.2478, 0.7554, 0.0887], ["Ge", 0.4977, 0.0005, 0.0858], ["Ge", 0.7508, 0.2477, 0.0885], ["Ge", 0.5041, 0.4974, 0.0902], ["Ge", 0.7477, 0.7468, 0.088], ["Ge", 0.1212, 0.3722, 0.0498], ["Ge", 0.3488, 0.1126, 0.0434], ["Ge", 0.1194, 0.875, 0.0406], ["Ge", 0.3755, 0.6253, 0.0482], ["Ge", 0.6255, 0.3727, 0.0426], ["Ge", 0.8776, 0.1135, 0.0468], ["Ge", 0.6304, 0.8744, 0.0378], ["Ge", 0.8525, 0.6029, 0.0418], ["Ge", 0.0101, 0.2382, 0.0052], ["Ge", 0.2022, 0.0183, 0.9845], ["Ge", 0.959, 0.7616, 0.0066], ["Ge", 0.258, 0.4868, 0.0072], ["Ge", 0.4666, 0.2603, 0.0069], ["Ge", 0.8221, 0.9418, 0.0034], ["Ge", 0.5132, 0.7178, 0.9996], ["Ge", 0.7053, 0.492, 0.9814], ["O", 0.5144, 0.1409, 0.8711], ["O", 0.8581, 0.1978, 0.8083], ["O", 0.8189, 0.4049, 0.6423], ["O", 0.4628, 0.3437, 0.896], ["O", 0.2017, 0.9886, 0.5048], ["O", 0.7462, 0.2263, 0.8915], ["O", 0.6366, 0.3522, 0.7851], ["O", 0.673, 0.3781, 0.9421], ["O", 0.5322, 0.1926, 0.9621], ["O", 0.4654, 0.2603, 0.5494], ["O", 0.5657, 0.6454, 0.8747], ["Ti", 0.3623, 0.2622, 0.5892], ["Ti", 0.3221, 0.0096, 0.6183], ["O", 0.5869, 0.068, 0.7767], ["O", 0.9232, 0.5561, 0.5789], ["Ti", 0.1259, 0.1157, 0.5221], ["O", 0.1438, 0.2988, 0.7284], ["Sc", 0.8554, 0.3708, 0.9182], ["O", 0.1358, 0.2337, 0.8165], ["Ti", 0.702, 0.6292, 0.707], ["O", 0.8686, 0.9899, 0.9539], ["O", 0.2714, 0.7844, 0.8928], ["O", 0.035, 0.6682, 0.7478], ["O", 0.9247, 0.3195, 0.9709], ["O", 0.2138, 0.3178, 0.8931], ["Ti", 0.5867, 0.2525, 0.913], ["O", 0.3348, 0.5717, 0.8852], ["Sc", 0.4435, 0.7706, 0.6917], ["O", 0.3485, 0.1806, 0.7896], ["O", 0.4856, 0.9917, 0.5018], ["O", 0.8233, 0.8087, 0.7291], ["O", 0.6304, 0.0177, 0.6814], ["Sc", 0.321, 0.9506, 0.9037], ["Sc", 0.3445, 0.8254, 0.7836], ["O", 0.6442, 0.8327, 0.8063], ["O", 0.3456, 0.3964, 0.8222], ["O", 0.3766, 0.6489, 0.6426], ["O", 0.0558, 0.4211, 0.6195], ["O", 0.5907, 0.5955, 0.9795], ["O", 0.1378, 0.6198, 0.4702], ["Ti", 0.8514, 0.1344, 0.861], ["Sc", 0.2988, 0.3419, 0.7623], ["O", 0.9987, 0.4184, 0.7933], ["O", 0.2488, 0.5216, 0.7651], ["O", 0.6806, 0.4362, 0.5639], ["O", 0.7456, 0.01, 0.8473], ["O", 0.4399, 0.3931, 0.731], ["O", 0.3264, 0.762, 0.4895], ["O", 0.4776, 0.8908, 0.7387], ["Sc", 0.0599, 0.7355, 0.8134], ["O", 0.6584, 0.2595, 0.7103], ["Sc", 0.0116, 0.2355, 0.7737], ["Sc", 0.1023, 0.4831, 0.563], ["O", 0.1668, 0.0063, 0.6437], ["O", 0.6212, 0.7624, 0.6929], ["O", 0.0149, 0.8994, 0.7088], ["Sc", 0.1854, 0.6035, 0.7143], ["O", 0.8622, 0.6488, 0.6667], ["O", 0.1985, 0.2419, 0.4967], ["Sc", 0.6166, 0.6558, 0.8155], ["O", 0.2513, 0.0879, 0.8689], ["Ti", 0.5602, 0.1485, 0.6702], ["Sc", 0.7114, 0.1983, 0.77], ["Ti", 0.3207, 0.5002, 0.6229], ["O", 0.9953, 0.7393, 0.9519], ["O", 0.7633, 0.3512, 0.49], ["Ti", 0.3071, 0.5524, 0.8216], ["Sc", 0.2444, 0.7501, 0.6199], ["Sc", 0.0723, 0.3903, 0.8529], ["O", 0.6215, 0.1733, 0.4712], ["O", 0.9968, 0.0856, 0.4891], ["O", 0.5973, 0.5874, 0.7525], ["O", 0.8023, 0.0453, 0.7414], ["O", 0.4805, 0.8782, 0.8826], ["Sc", 0.3614, 0.2345, 0.8547], ["Sc", 0.8155, 0.2525, 0.6732], ["Ti", 0.9339, 0.4652, 0.7443], ["Sc", 0.1645, 0.6547, 0.9036], ["O", 0.2579, 0.1217, 0.5782], ["O", 0.3179, 0.882, 0.5818], ["Sc", 0.1938, 0.8996, 0.7004], ["O", 0.9227, 0.8637, 0.8042], ["O", 0.9834, 0.0411, 0.8744], ["Ti", 0.928, 0.9574, 0.7551], ["Sc", 0.3453, 0.9073, 0.5196], ["O", 0.814, 0.5624, 0.745], ["Sc", 0.3264, 0.4264, 0.9212], ["O", 0.5514, 0.4997, 0.4924], ["O", 0.1203, 0.7343, 0.6681], ["O", 0.1373, 0.9704, 0.9333], ["O", 0.3657, 0.377, 0.9847], ["O", 0.8131, 0.5455, 0.9453], ["O", 0.8803, 0.8722, 0.4719], ["Sc", 0.8746, 0.6486, 0.8984], ["Ti", 0.5888, 0.4169, 0.7368], ["O", 0.1784, 0.8551, 0.8046], ["Ti", 0.7894, 0.8388, 0.8386], ["O", 0.263, 0.3934, 0.5769], ["O", 0.4354, 0.7458, 0.9527], ["O", 0.9915, 0.47, 0.5055], ["O", 0.2169, 0.2522, 0.6417], ["Sc", 0.2036, 0.0519, 0.8049], ["O", 0.3816, 0.3688, 0.4632], ["O", 0.8162, 0.8238, 0.8942], ["O", 0.8803, 0.3141, 0.7305], ["O", 0.2911, 0.7471, 0.7262], ["O", 0.2697, 0.9946, 0.7447], ["O", 0.2117, 0.538, 0.9566], ["Ti", 0.9538, 0.7427, 0.7042], ["Sc", 0.817, 0.5083, 0.5269], ["Ti", 0.9273, 0.517, 0.6347], ["O", 0.2417, 0.47, 0.6715], ["O", 0.2062, 0.6048, 0.5894], ["O", 0.1529, 0.583, 0.8392], ["O", 0.3433, 0.0123, 0.9615], ["O", 0.3932, 0.9731, 0.8123], ["O", 0.0435, 0.0596, 0.7693], ["O", 0.7874, 0.6706, 0.8371], ["Sc", 0.659, 0.9149, 0.7339], ["O", 0.6393, 0.5033, 0.6795], ["Sc", 0.5928, 0.3487, 0.5188], ["O", 0.3427, 0.8861, 0.6603], ["Ti", 0.4409, 0.7211, 0.8953], ["O", 0.121, 0.1623, 0.9728], ["Ti", 0.1176, 0.3447, 0.6742], ["Sc", 0.6347, 0.403, 0.6232], ["Ti", 0.4261, 0.0621, 0.7564], ["Ti", 0.1039, 0.1458, 0.6218], ["O", 0.026, 0.7451, 0.875], ["O", 0.6671, 0.2338, 0.6332], ["Sc", 0.1078, 0.1526, 0.9022], ["O", 0.4392, 0.1219, 0.6253], ["O", 0.7786, 0.657, 0.4985], ["O", 0.0345, 0.1449, 0.5716], ["O", 0.4104, 0.6766, 0.8111], ["Sc", 0.976, 0.8981, 0.9152], ["O", 0.9648, 0.4955, 0.8865], ["O", 0.0238, 0.4885, 0.6939], ["O", 0.4388, 0.1517, 0.7094], ["O", 0.4469, 0.392, 0.623], ["O", 0.9731, 0.2628, 0.8836], ["Sc", 0.559, 0.9908, 0.8404], ["O", 0.9982, 0.216, 0.6597]]}, "definitions": "The barrier for holes is the channel's valence edge less the insulator's, and that for electrons is the insulator's conduction edge less the channel's. By our own rule, the glass's valence edge passes over one filled level for every 20 anions, which in oxides usually puts it 0.2 to 0.7 eV under the highest, and with nitrogen can put it further. Its conduction edge passes over up to as many empty levels that are spread over fewer than ten atoms.", "run_times": ["r²SCAN and HSE06 on the channel's crystal in our DFT code (8 atoms): 44 s on 16 vCPUs (Intel Xeon).", "melt, quench and vibrations of the glass with PET-MAD, 6 runs (108 atoms): 1,281 to 2,616 s each on 4 vCPUs (AMD EPYC, Intel Xeon).", "r²SCAN relaxation of the glass in our DFT code, 6 runs (108 atoms): 129 to 663 s each on 16 vCPUs (AMD EPYC, Intel Xeon).", "levels of the glass in our DFT code, once with HSE06 and twice with dielectric-dependent PBE0, 6 runs (108 atoms): 391 to 522 s each on 16 vCPUs (AMD EPYC, Intel Xeon).", "melt and quench of the insulator on the channel with PET-MAD, 10 runs (231 atoms): 575 to 1,794 s each on 16 vCPUs (AMD EPYC, Intel Xeon).", "r²SCAN relaxation of the stack in our DFT code, 10 runs (231 atoms): 480 to 847 s each on 16 vCPUs (Intel Xeon)."]}